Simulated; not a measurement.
{"formula": "EuZrSe3", "space_group": "Pnma", "property": "magnetic ordering temperature, exchange couplings and magnons", "method": {"name": "r²SCAN+U (U = 5.4 eV on Eu) linear response, with a classical Monte Carlo", "program": "The DFT code and UppASD 6.0.2"}, "notes": ["These values belong to the calculated collinear order, which may well not be the real one, and another order would have others.", "The spins are turned slightly, with all the electrons free to relax, and the energy is mapped on E = −Σ J e·e over pairs of unit vectors, so a positive J favours parallel spins.", "The model leaves out anisotropy, which can hold a collinear order against a small gain.", "The Curie–Weiss temperature is much rougher than an ordering temperature, and can have the wrong sign where couplings compete.", "A coupling's neighbours are the number of such pairs that an atom of its first site has, on average.", "The remaining notes are on the crystal's structure and ground state.", "r²SCAN can make the volume of a compound of divalent Eu 5% too small.", "r²SCAN can choose the wrong magnetic order in a metal."], "caution": "Some of these results are doubtful; see the notes after them.", "values": {"neel_temperature_K": null, "mean_field_temperature_K": null, "curie_weiss_temperature_K": 2.4, "model_keeps_the_order": false, "magnon_bandwidth_meV": null, "mean_spins_with_what_they_induce_μB": {"Eu": 7.0}, "chief_couplings": [{"pair": "Eu–Eu", "distance_Å": 3.96, "neighbours": 2, "spins": "parallel", "J_meV": 1.14}, {"pair": "Eu–Eu", "distance_Å": 4.91, "neighbours": 2, "spins": "parallel", "J_meV": 0.05}, {"pair": "Eu–Eu", "distance_Å": 5.59, "neighbours": 2, "spins": "opposed", "J_meV": 0.21}, {"pair": "Eu–Eu", "distance_Å": 6.31, "neighbours": 4, "spins": "parallel", "J_meV": -0.57}]}, "structure": {"cell": {"a": 8.949, "b": 3.961, "c": 14.302}, "sites": [["Eu", "4c", 0.0581, 0.25, 0.179], ["Zr", "4c", 0.3264, 0.25, 0.946], ["Se", "4c", 0.2057, 0.25, 0.7807], ["Se", "4c", 0.3427, 0.25, 0.5188], ["Se", "4c", 0.4861, 0.25, 0.1092]], "relaxed_in": "r²SCAN", "starting_structure": "a measured one from the Crystallography Open Database"}, "ground_state": {"method": "r²SCAN", "program": "dft", "energy_above_hull_meV_per_atom": 8, "magnetic_order": "antiferromagnetic", "kind_of_order_is_decided_in_this_method": false}, "notes_on_the_results": {"notes": ["Europium's couplings are weak, so they can be sensitive to the PAW data, to the U, and to the orbitals on which that acts, which here are orthogonalised pseudo-atomic ones.", "In this calculation it is an insulator, with a gap of 0.29 eV. That is judged on a k-mesh, between whose points so narrow a gap may close.", "All of one atom's couplings add up to: Eu −0.43 meV. In such a sum each counts as positive where it favours this order. The model fades them out between 7 and 14 Å, and each sum is of the faded ones, though the chief couplings are given whole. Couplings that aren't listed change these sums markedly. In the model, parallel spins lie 0.53 meV per spin below this order, with the structure held.", "Cooled in UppASD, the model ends in another collinear order, 2.7 meV per spin below this order. In that state the Eu–Eu pairs at 5.59 Å that are opposed in this order have a mean cosine of +1.00, and the Eu–Eu pairs at 6.31 Å that are parallel in this order have a mean cosine of −1.00.", "In a classical Monte Carlo (UppASD) the cooled state orders at 13 K, against 19 K in mean field. Since that state isn't the collinear order that was calculated, neither of its temperatures is given as a value. Couplings from small turns may not hold so far from the calculated order, so they suggest only that turning some spins would lower it.", "The response is on a k-mesh of 72 points, with a smearing of 0.05 eV.", "The remaining notes are on the crystal's structure and ground state.", "The magnetic order is undecided, since the lowest states are too close to rank with confidence.", "r²SCAN puts europium's filled 4f states too high, which often closes a gap. In that functional the crystal's electrons nearly fill whole bands, so the real one may well be a semiconductor."]}, "run_times": {"this_property": ["r²SCAN+U single point (20 atoms, 36 k-points, spin-polarised, light settings): 68 s on 4 vCPUs (AMD EPYC).", "r²SCAN+U single point with exchange couplings (20 atoms, 72 k-points, spin-polarised): 28 min on 16 vCPUs (Intel Xeon).", "UppASD, classical Heisenberg Monte Carlo temperature scan with the model's ground state (4 spins and 180 couplings per cell, supercells of some thousands of spins): 2.2 min on 2 vCPUs (AMD EPYC).", "Together these used 7.6 vCPU-hours."]}}